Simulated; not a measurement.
{"formula": "Ba2Zn(BO3)2", "space_group": "R-3m", "property": "lattice thermal conductivity", "of": {"temperature_K": 600}, "method": {"name": "the phonons' Boltzmann equation by relaxation times, with three-phonon and isotope scattering, and wave-like tunnelling between branches, on forces from r²SCAN", "program": "The DFT code and phono3py 4.13, with our own scripts for the force constants", "known_error": "In our tests near 300 K, some in PBEsol, crystals that were too anharmonic for this method or had imaginary modes came out at 0.3 to 4 times the measured value."}, "notes": ["The crystal is taken as perfectly ordered, and any mixing of its elements on one kind of site, as in a solid solution, would usually lower the conductivity, and greatly if their masses differ widely.", "Wavevectors q are in the reciprocal axes of the conventional cell.", "The remaining notes are on the crystal's structure and ground state.", "The gap in r²SCAN is typically 20 to 30% too narrow, by our tests."], "caution": "Some of these results are doubtful; see the notes after them.", "values": {"conductivity_W_per_m_K": null}, "structure": {"cell": {"a": 5.361, "c": 16.569}, "sites": [["Ba", "6c", 0, 0, 0.2239], ["Zn", "3a", 0, 0, 0], ["B", "6c", 0, 0, 0.4107], ["O", "18h", 0.1493, 0.8507, 0.5893]], "relaxed_in": "r²SCAN", "starting_structure": "a calculated one from the Open Quantum Materials Database"}, "ground_state": {"method": "r²SCAN", "program": "dft", "energy_above_hull_meV_per_atom": 22, "magnetic_order": "none"}, "notes_on_the_results": {"notes": ["The conductivity isn't settled, since the fitted force constants give imaginary phonons, among them a long sound wave of 10i cm⁻¹ at q = (1/12, 0, 1/3) (in the Brillouin zone of R-3m), moving the atoms mostly perpendicular to c, with 62% of its kinetic energy on Ba, 23% on O and 11% on Zn, which may be the fit's error or a real instability.", "With the imaginary modes simply left out, phono3py gives 1.2 W/(m K) at 600 K, as a mean over directions, with principal values from 0.77 to 1.3. That is by relaxation times and tunnelling, and without four-phonon scattering. It may be far off, and counts as no value. In our test in DFT, five real crystals with modes of up to 110i cm⁻¹ came out at 0.3 to 1.9 times their measured conductivities.", "A separate calculation of its harmonic spectrum, by frozen waves, found no imaginary mode at its own wavevectors.", "The remaining notes are on the crystal's structure and ground state.", "The crystal lies 22 meV per atom above another structure of this formula, in space group Pca2_1."]}, "run_times": {"this_property": ["Drawing of randomly displaced supercells: 1 s on 4 vCPUs (Intel Xeon).", "r²SCAN single point, 78 runs: from 9 s (33 atoms, 2×2×2 k-mesh) to 22 s (55 atoms, 6 k-points) on 4 vCPUs (AMD EPYC), summing to 19 min.", "r²SCAN single point, 18 runs: from 7 s (55 atoms, 2×2×2 k-mesh) to 11 s (44 atoms, 12 k-points) on 16 vCPUs (AMD EPYC), summing to 2.6 min.", "r²SCAN DFPT permittivity and Born charges with their ground state (11 atoms, 108 k-points, further k-points of its own for the field's response): 10 s on 16 vCPUs (AMD EPYC).", "phono3py, harmonic phonons, after a fit of force constants to given forces (11 atoms, 729 q-points): 23 s on 16 vCPUs (AMD EPYC).", "phono3py, phonon Boltzmann transport by relaxation times with three-phonon scattering, after a fit of force constants to given forces (11 atoms, 729 q-points): 78 s on 16 vCPUs (AMD EPYC).", "Together these used 2.4 vCPU-hours."]}}